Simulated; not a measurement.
{"material": "amorphous SiO₂/largely crystalline HfO₂ with an oxide layer of 50% B and 50% Mo", "family": "dipole layers between amorphous silica and largely crystalline hafnia", "design": {"dopant": "Mo", "codopant": "B", "share": 50}, "added_cations_1e14_per_cm2": {"B": 3.63, "Mo": 3.63}, "method": "Learned potentials made this structure. NEP89 quenched the two films, and PET-MAD relaxed them, and then, with every mass set to 25 u, melted the middle of the stack at 5000 K, held it at 3200 K for 4.5 ps, cooled it to 1400 K in 9 ps and then to 100 K, and relaxed it. r²SCAN at 500 eV (PAW, Γ point, dipole correction) then relaxed it for up to 12 steps, towards 0.12 eV/Å. Atoms tagged 0 stayed where the potentials put them, and those tagged 2 moved as one body. The undoped stacks' and crystalline oxides' values were calculated beforehand in the DFT code, with the same PAW files. A threshold shift is the vacuum step of a blank, which is the same stack with a layer of HfO₂, less this stack's.", "check_against_measurements": "This method missed its check: for six elements, differences between mean shifts were 0.32 V off, where 0.25 was allowed and predicting no change gives 0.44. That supports a large change's direction, and not its size. The other quantities are unchecked. No measured shift was compared for B. No measured shift was compared for Mo.", "limits": "There is no silicon channel, gate metal or fixed charge, and the layer was put at the interface by hand. The potentials have no explicit long-range electrostatics. PET-MAD's energies favour large dipoles more than r²SCAN's do, so it probably exaggerates differences between layers. The slab's free faces can set its gap. The melt's height is fixed by an assumed volume for each oxide, which the added thickness mostly repeats.", "note": "This is one small glass. Its step scatters from glass to glass by 0.6 to 1.2 V, depending on the layer, so only the mean of many is a prediction. A state's shares are as the DFT code divides it among the atoms, and another division would give other shares.", "zero_of_the_shifts": "The blank only adds HfO₂ to HfO₂, which should shift nothing, yet its vacuum step lies 0.26 ± 0.05 V from that of the stack with no layer, for an unknown cause. So the zero of these shifts is unsure by about that much, and those from the blank were mostly more negative than the measured ones. This layer's mean shift is negative from the blank and positive from the stack with no layer, so the calculation doesn't show which way it moves a threshold.", "threshold_shift_of_all_cells_V": {"mean": -0.224, "standard_error": 0.072, "cells": 122, "mean_from_the_stack_with_no_layer": 0.048}, "left_out_of_the_mean_because": "the gap was under 0.2 eV", "r2SCAN": {"vacuum_step_hafnia_less_silica_eV": 0.776, "slab_gap_eV": 0.108, "highest_filled_state_shares": {"O": 0.95, "Si": 0.0, "Hf": 0.04, "Mo": 0.0, "B": 0.0}, "lowest_empty_state_shares": {"O": 0.39, "Si": 0.03, "Hf": 0.0, "Mo": 0.58, "B": 0.0}, "threshold_shift_V": -2.605, "largest_force_left_eV_per_angstrom": 0.039, "dopants": {"B": {"effective_coordination_number": 2.87, "oxygen_bond_angstrom": 1.363, "share_of_its_oxygens_on_Si": 0.36, "share_of_its_oxygens_on_Hf": 0.36}, "Mo": {"effective_coordination_number": 4.25, "oxygen_bond_angstrom": 1.803, "share_of_its_oxygens_on_Si": 0.42, "share_of_its_oxygens_on_Hf": 0.37}}, "Si_O_Si_bridges": 42, "oxygens_on_one_Si": 12, "O_O_bonds": 0}, "structure_from_the_learned_potentials": {"cell_angstrom": [10.5, 10.5, 30.0], "elements": "O O Si O O Si O O O O Si Si O Si O O Si Si Si O Si O O O Si Si O O O O Si Si O O O O Si O O O O O Si O Si Si O Si O O O O Si O O O O O O O O Si O Si Si Si O O Si O O O O O Hf O O O O O O Hf Hf Hf Hf O Hf Hf O O O O O O O Hf O Hf O O O O O O Hf O Hf Hf O O Hf O Hf O O O O O Hf Hf Hf O O Hf O O O Hf O O O Hf Hf O O Hf O O O O Hf Hf O O O Mo B O Mo O Mo B O O O Mo O O O O B O O B O O O O O O", "tags": "10011100110111100111001010010100011010000001010000110001011001111111010121122121211112211111222221211221122211222122111111112222111221221211222211111111111111111111111111", "positions_angstrom": [[9.944, 4.796, 11.343], [4.109, 6.675, 7.621], [1.584, 4.051, 8.144], [6.616, 8.557, 12.532], [7.269, 4.3, 11.248], [1.049, 4.719, 11.213], [2.352, 7.379, 5.867], [8.678, 5.124, 7.761], [1.534, 0.48, 9.152], [8.853, 3.076, 9.764], [1.629, 8.667, 6.588], [8.758, 3.688, 11.232], [1.659, 3.31, 11.893], [1.704, 9.369, 9.539], [5.616, 0.35, 12.104], [1.655, 8.47, 8.214], [7.398, 9.168, 8.677], [0.4, 9.202, 12.162], [6.664, 6.988, 12.776], [9.039, 2.57, 12.346], [3.836, 0.393, 6.446], [2.869, 3.189, 7.676], [5.795, 6.524, 14.075], [0.127, 3.354, 7.98], [2.398, 5.781, 13.606], [7.943, 5.652, 6.397], [7.91, 9.407, 5.577], [9.73, 8.248, 12.732], [6.96, 10.434, 7.757], [0.703, 8.754, 10.632], [5.672, 6.67, 8.04], [6.789, 10.482, 6.136], [5.194, 10.15, 5.896], [3.1, 7.197, 13.988], [1.722, 9.146, 13.043], [5.534, 3.272, 6.802], [6.932, 9.931, 11.775], [0.074, 8.82, 6.1], [6.182, 8.06, 8.736], [6.534, 6.389, 6.709], [7.602, 4.289, 5.524], [2.514, 9.981, 6.194], [3.943, 3.288, 6.446], [3.247, 9.641, 10.092], [9.007, 8.393, 6.303], [4.894, 0.544, 13.565], [3.984, 0.674, 8.051], [2.973, 6.073, 6.615], [8.116, 2.613, 7.427], [3.692, 1.853, 5.692], [9.686, 1.129, 14.457], [1.64, 4.56, 9.723], [9.042, 3.619, 8.275], [3.614, 4.779, 5.792], [7.008, 1.477, 5.492], [5.918, 6.393, 11.468], [8.846, 6.849, 5.75], [0.004, 0.284, 12.106], [4.704, 4.067, 10.963], [8.65, 8.45, 7.901], [5.913, 5.393, 9.008], [3.163, 0.677, 9.448], [8.033, 0.179, 12.664], [9.328, 1.073, 12.869], [2.775, 8.781, 14.192], [5.977, 5.042, 10.607], [3.462, 1.853, 10.52], [3.457, 4.541, 13.256], [7.038, 2.917, 6.261], [7.458, 9.713, 10.236], [1.665, 5.462, 7.366], [4.089, 9.707, 13.936], [0.514, 5.965, 24.502], [7.546, 1.242, 16.31], [2.615, 4.182, 20.321], [8.154, 7.707, 22.493], [5.434, 0.711, 22.688], [1.495, 2.294, 20.361], [8.198, 2.455, 24.448], [6.481, 0.789, 18.914], [0.509, 2.466, 24.507], [5.354, 9.583, 18.928], [2.722, 7.716, 20.317], [0.164, 6.003, 18.866], [5.286, 5.842, 19.218], [0.507, 9.468, 24.509], [6.906, 4.206, 24.075], [7.989, 7.599, 20.388], [1.526, 0.18, 18.263], [9.821, 9.881, 16.728], [6.825, 9.304, 20.375], [6.711, 5.949, 20.735], [8.154, 4.204, 22.49], [8.198, 9.452, 24.454], [5.433, 4.211, 22.685], [1.656, 7.717, 24.079], [0.184, 0.713, 22.691], [2.722, 0.668, 20.397], [2.904, 7.722, 22.493], [4.052, 2.401, 20.8], [0.187, 6.025, 16.787], [8.154, 0.703, 22.495], [5.433, 7.714, 22.687], [9.311, 2.519, 20.825], [5.377, 2.525, 19.048], [0.182, 7.716, 22.693], [4.318, 2.462, 22.974], [6.905, 7.707, 24.078], [4.293, 7.69, 18.993], [10.279, 2.221, 16.974], [1.654, 0.716, 24.083], [8.203, 5.951, 24.448], [9.569, 2.46, 22.977], [6.805, 2.478, 20.62], [5.757, 2.459, 24.502], [2.95, 9.468, 24.453], [6.523, 4.206, 18.835], [9.32, 9.44, 20.843], [7.89, 4.244, 20.385], [0.048, 9.37, 19.152], [10.426, 2.662, 19.092], [9.398, 0.738, 18.936], [4.388, 9.619, 16.971], [7.898, 0.685, 20.363], [2.905, 4.214, 22.489], [2.955, 5.966, 24.443], [2.952, 2.469, 24.451], [9.571, 5.96, 22.976], [1.558, 5.987, 20.452], [9.363, 7.737, 18.875], [4.012, 5.92, 20.854], [9.567, 9.463, 22.98], [6.903, 0.706, 24.08], [3.921, 0.738, 18.746], [5.761, 5.96, 24.499], [4.322, 5.963, 22.971], [9.332, 5.966, 20.806], [0.183, 4.211, 22.691], [6.919, 7.059, 18.602], [4.087, 9.542, 20.79], [1.659, 4.214, 24.077], [4.317, 9.463, 22.978], [5.756, 9.459, 24.506], [2.904, 0.72, 22.496], [1.251, 4.196, 18.767], [9.313, 0.951, 16.261], [7.15, 7.839, 17.491], [8.179, 6.522, 13.146], [6.455, 5.86, 15.693], [5.468, 2.235, 16.917], [3.491, 3.101, 11.991], [0.37, 6.05, 15.48], [6.821, 9.101, 17.478], [7.215, 4.37, 15.461], [5.799, 1.083, 14.767], [2.825, 10.435, 16.939], [5.196, 5.759, 16.87], [3.859, 1.823, 13.2], [1.637, 5.917, 12.133], [4.012, 4.2, 18.912], [9.363, 7.162, 13.508], [2.923, 1.34, 16.024], [9.25, 4.29, 18.867], [6.154, 1.56, 16.04], [1.508, 9.509, 20.595], [10.048, 6.766, 14.585], [7.615, 7.114, 16.345], [1.375, 7.794, 18.741], [2.144, 9.188, 15.641], [1.424, 5.378, 14.817]]}, "structure_after_r2SCAN": {"cell_angstrom": [10.5, 10.5, 30.0], "elements": "O O Si O O Si O O O O Si Si O Si O O Si Si Si O Si O O O Si Si O O O O Si Si O O O O Si O O O O O Si O Si Si O Si O O O O Si O O O O O O O O Si O Si Si Si O O Si O O O O O Hf O O O O O O Hf Hf Hf Hf O Hf Hf O O O O O O O Hf O Hf O O O O O O Hf O Hf Hf O O Hf O Hf O O O O O Hf Hf Hf O O Hf O O O Hf O O O Hf Hf O O Hf O O O O Hf Hf O O O Mo B O Mo O Mo B O O O Mo O O O O B O O B O O O O O O", "tags": "10011100110111100111001010010100011010000001010000110001011001111111010121122121211112211111222221211221122211222122111111112222111221221211222211111111111111111111111111", "positions_angstrom": [[10.016, 4.886, 11.258], [4.109, 6.675, 7.621], [1.584, 4.051, 8.144], [6.72, 8.68, 12.546], [7.345, 4.396, 11.272], [1.111, 4.76, 11.172], [2.352, 7.379, 5.867], [8.678, 5.124, 7.761], [1.506, 0.533, 9.048], [8.853, 3.124, 9.778], [1.629, 8.667, 6.588], [8.828, 3.768, 11.249], [1.71, 3.366, 11.894], [1.64, 9.432, 9.5], [5.591, 0.348, 11.872], [1.655, 8.47, 8.214], [7.398, 9.168, 8.677], [0.356, 9.317, 12.077], [6.73, 7.095, 12.68], [9.202, 2.722, 12.397], [3.836, 0.393, 6.446], [2.869, 3.189, 7.676], [5.821, 6.516, 13.885], [0.127, 3.354, 7.98], [2.497, 5.832, 13.474], [7.943, 5.652, 6.397], [7.91, 9.407, 5.577], [9.638, 8.447, 12.672], [6.96, 10.434, 7.757], [0.569, 8.854, 10.528], [5.672, 6.67, 8.04], [6.789, 10.482, 6.136], [5.194, 10.15, 5.896], [3.184, 7.229, 13.859], [1.715, 9.085, 12.855], [5.534, 3.272, 6.802], [6.982, 10.012, 11.69], [0.074, 8.82, 6.1], [6.182, 8.06, 8.736], [6.534, 6.389, 6.709], [7.602, 4.289, 5.524], [2.514, 9.981, 6.194], [3.943, 3.288, 6.446], [3.16, 9.716, 10.106], [9.007, 8.393, 6.303], [4.942, 0.52, 13.37], [3.984, 0.674, 8.051], [2.973, 6.073, 6.615], [8.116, 2.613, 7.427], [3.692, 1.853, 5.692], [9.677, 0.946, 14.388], [1.714, 4.532, 9.7], [9.042, 3.619, 8.275], [3.614, 4.779, 5.792], [7.008, 1.477, 5.492], [6.018, 6.532, 11.33], [8.846, 6.849, 5.75], [0.056, 0.412, 12.017], [4.819, 4.07, 10.966], [8.65, 8.45, 7.901], [5.913, 5.393, 9.008], [3.117, 0.724, 9.418], [8.026, 0.448, 12.415], [9.38, 1.168, 12.84], [2.778, 8.799, 14.018], [6.05, 5.101, 10.609], [3.433, 1.949, 10.432], [3.565, 4.581, 13.14], [7.038, 2.917, 6.261], [7.541, 9.689, 10.194], [1.665, 5.462, 7.366], [4.062, 9.735, 13.684], [0.679, 5.764, 24.089], [7.64, 1.088, 16.109], [2.766, 4.0, 19.941], [8.319, 7.505, 22.08], [5.599, 0.51, 22.275], [1.646, 2.134, 19.995], [8.363, 2.254, 24.035], [6.565, 0.587, 18.555], [0.674, 2.264, 24.094], [5.486, 9.37, 18.526], [2.874, 7.526, 19.915], [0.274, 5.8, 18.56], [5.434, 5.648, 18.832], [0.672, 9.267, 24.095], [7.071, 4.005, 23.662], [8.117, 7.404, 20.0], [1.618, 0.14, 17.965], [10.006, 9.583, 16.458], [6.966, 9.096, 19.959], [6.868, 5.75, 20.344], [8.319, 4.003, 22.077], [8.363, 9.25, 24.041], [5.598, 4.01, 22.272], [1.821, 7.515, 23.666], [0.348, 0.512, 22.278], [2.826, 0.478, 20.03], [3.069, 7.521, 22.079], [4.193, 2.204, 20.401], [0.14, 5.874, 16.48], [8.319, 0.502, 22.082], [5.598, 7.513, 22.274], [9.464, 2.256, 20.387], [5.512, 2.357, 18.702], [0.346, 7.515, 22.279], [4.483, 2.261, 22.561], [7.07, 7.506, 23.665], [4.423, 7.489, 18.552], [10.494, 2.031, 16.615], [1.819, 0.515, 23.669], [8.368, 5.749, 24.035], [9.734, 2.259, 22.564], [6.949, 2.286, 20.246], [5.922, 2.258, 24.089], [3.114, 9.266, 24.04], [6.679, 4.016, 18.453], [9.476, 9.318, 20.388], [8.045, 4.036, 19.989], [0.204, 9.148, 18.719], [10.617, 2.482, 18.685], [9.388, 0.594, 18.366], [4.518, 9.568, 16.565], [8.013, 0.5, 19.973], [3.07, 4.013, 22.076], [3.12, 5.765, 24.03], [3.117, 2.268, 24.038], [9.736, 5.759, 22.563], [1.706, 5.807, 20.084], [9.482, 7.547, 18.49], [4.165, 5.742, 20.443], [9.732, 9.262, 22.567], [7.068, 0.505, 23.666], [4.018, 0.572, 18.362], [5.926, 5.759, 24.086], [4.486, 5.762, 22.558], [9.489, 5.763, 20.382], [0.348, 4.01, 22.278], [7.04, 6.885, 18.22], [4.235, 9.35, 20.351], [1.824, 4.012, 23.664], [4.482, 9.262, 22.565], [5.921, 9.258, 24.093], [3.069, 0.519, 22.083], [1.402, 4.029, 18.381], [9.403, 0.695, 16.254], [7.317, 7.639, 17.107], [8.239, 6.592, 13.032], [6.595, 5.639, 15.349], [5.562, 2.124, 16.599], [3.536, 3.153, 11.929], [0.421, 5.984, 15.214], [6.975, 8.898, 17.041], [7.269, 4.155, 14.888], [5.955, 0.984, 14.49], [2.984, 10.452, 16.667], [5.344, 5.464, 16.511], [3.944, 1.87, 13.071], [1.786, 5.975, 11.98], [4.156, 4.017, 18.531], [9.408, 7.272, 13.369], [3.059, 1.325, 15.698], [9.402, 4.069, 18.472], [6.308, 1.438, 15.781], [1.653, 9.296, 20.189], [10.261, 6.816, 14.282], [7.788, 6.857, 15.999], [1.506, 7.598, 18.344], [2.161, 9.189, 15.45], [1.505, 5.304, 14.602]]}, "run_times": ["melt and quench of 2 cells with the learned potential PET-MAD, 64 runs (170 atoms): 2,168 to 5,358 s each on 4 vCPUs (AMD EPYC, Intel Xeon).", "r²SCAN relaxation, 128 runs (170 atoms): 112 to 1,341 s each on 16 vCPUs (AMD EPYC, Intel Xeon).", "HSE06 single point, 4 runs (170 atoms): 652 to 922 s each on 16 vCPUs (AMD EPYC, Intel Xeon)."]}